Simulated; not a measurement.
{"series": "Cl in place of Si at the grain boundaries of NiSi (MnP type)", "what_changes": "the boundary", "about": "These values are gathered from the members' own records, and the series may have further members that aren't given here. A pair of members is compared in the methods that have both. The methods disagree on it if two put it in opposite orders, each by more than any stated margin, and it's otherwise too close to tell if one is within that margin. Signs are counted likewise. A percentage is null where the mean size is within the margin. Agreement between methods doesn't show that they're right.", "quantities": [{"quantity": "segregation energy, in eV: the guest's lowest form at the boundary less its lowest in the bulk, so negative where it's bound", "methods_and_checks": ["r²SCAN relaxations, from a learned potential's search, with the other methods as single points on those structures, scaled to their own lattices. They're at 0 K, with one guest in a small periodic cell. A guest is kept to its named sort of site, in the bulk too, though it may prefer another. In our tests on 6 cases in conducting compounds, twice the area moved the lowest segregation energy by 0.03 eV on average (3% of the mean size, and at most 0.05 eV), and the change in the work of separation by 0.02 eV on average (2% of the mean size, and at most 0.03 eV). Harder searches on other potentials found a form over 0.05 eV lower, in the bulk or at the boundary, in 1 of 20 random cases, and on the faces in 1 of 20. The wider cells were of NiAl, RuAl and TiN, the searches were in those, ZrN and TaN, and neither had a silicide or an antisite. Too few measurements could be compared to pass or fail our segregation energies in conducting compounds. Against the only one, a loosely measured free energy in NiAl, r²SCAN bound the guest too strongly, by 438% of the measured size."], "members": [{"member": "(011) twin boundary", "r²SCAN": -0.37, "PBEsol": -0.35, "RPBE": -0.32}, {"member": "(101) twin boundary", "r²SCAN": -0.63, "PBEsol": -0.51, "RPBE": -0.56}, {"member": "(110) twin boundary", "r²SCAN": -0.49, "PBEsol": -0.41, "RPBE": -0.42}, {"member": "(111) twin boundary", "r²SCAN": -0.67, "PBEsol": -0.61, "RPBE": -0.6}], "agreement": {"margin": 0.05, "all methods": {"on_each_member's_sign": {"agree": 4, "disagree": 0}, "on_each_pair's_order": {"agree": 5, "disagree": 0, "too_close_to_tell": 1}}, "PBEsol against r²SCAN": {"on_each_member's_sign": {"agree": 4, "disagree": 0}, "on_each_pair's_order": {"agree": 5, "disagree": 0, "too_close_to_tell": 1}, "mean_difference": 0.07, "mean_absolute_difference_as_percent_of_the_mean_size": 13.0, "mean_absolute_difference_in_changes_between_members_as_percent_of_their_mean_size": 30.8}, "RPBE against r²SCAN": {"on_each_member's_sign": {"agree": 4, "disagree": 0}, "on_each_pair's_order": {"agree": 5, "disagree": 0, "too_close_to_tell": 1}, "mean_difference": 0.065, "mean_absolute_difference_as_percent_of_the_mean_size": 12.0, "mean_absolute_difference_in_changes_between_members_as_percent_of_their_mean_size": 5.8}}}, {"quantity": "change in the ideal work of separation, in eV for each guest, when the boundary is parted into two free faces, with the guest in its lowest form on or just under either face", "methods_and_checks": ["r²SCAN relaxations, from a learned potential's search, with the other methods as single points on those structures, scaled to their own lattices. They're at 0 K, with one guest in a small periodic cell. A guest is kept to its named sort of site, in the bulk too, though it may prefer another. In our tests on 6 cases in conducting compounds, twice the area moved the lowest segregation energy by 0.03 eV on average (3% of the mean size, and at most 0.05 eV), and the change in the work of separation by 0.02 eV on average (2% of the mean size, and at most 0.03 eV). Harder searches on other potentials found a form over 0.05 eV lower, in the bulk or at the boundary, in 1 of 20 random cases, and on the faces in 1 of 20. The wider cells were of NiAl, RuAl and TiN, the searches were in those, ZrN and TaN, and neither had a silicide or an antisite. Too few measurements could be compared to pass or fail our changes to cohesion in conducting compounds. r²SCAN had the right sign for 0 of 2 guests that mechanical tests find to strengthen NiAl's boundaries, or for 2 of 2 with the guest left where the cut finds it. No other compound was checked."], "members": [{"member": "(011) twin boundary", "r²SCAN": -3.81, "PBEsol": -3.49, "RPBE": -3.84}, {"member": "(101) twin boundary", "note": "So its faces are metastable, and the value of a guest that disturbs them is unsure by up to about 1.3 eV.", "r²SCAN": -3.41, "PBEsol": -3.29, "RPBE": -3.36}, {"member": "(110) twin boundary", "note": "So its faces are metastable, and the value of a guest that disturbs them is unsure by up to about 0.3 eV.", "r²SCAN": -3.75, "PBEsol": -3.68, "RPBE": -3.65}, {"member": "(111) twin boundary", "r²SCAN": -3.58, "PBEsol": -3.31, "RPBE": -3.56}], "agreement": {"margin": 0.05, "all methods": {"on_each_member's_sign": {"agree": 4, "disagree": 0}, "on_each_pair's_order": {"agree": 4, "disagree": 1, "too_close_to_tell": 1}}, "PBEsol against r²SCAN": {"on_each_member's_sign": {"agree": 4, "disagree": 0}, "on_each_pair's_order": {"agree": 4, "disagree": 1, "too_close_to_tell": 1}, "mean_difference": 0.195, "mean_absolute_difference_as_percent_of_the_mean_size": 5.4, "mean_absolute_difference_in_changes_between_members_as_percent_of_their_mean_size": 65.7}, "RPBE against r²SCAN": {"on_each_member's_sign": {"agree": 4, "disagree": 0}, "on_each_pair's_order": {"agree": 6, "disagree": 0}, "mean_difference": 0.035, "mean_absolute_difference_as_percent_of_the_mean_size": 1.4, "mean_absolute_difference_in_changes_between_members_as_percent_of_their_mean_size": 30.7}}}]}